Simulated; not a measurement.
{"formula": "CaCo3Rh3As4", "space_group": "P-6m2", "property": "magnetic moments under pressure", "method": {"name": "r²SCAN, from cells of slightly less and more volume with the shape and atoms relaxed, at 0 K", "program": "dft", "known_error": "In our tests of r²SCAN on three strongly magnetic metals, the net moment's fall with pressure was within 12% of the measured one in two of them, but three times too small in YFe₂, and in 29 crystals whose d ln m/d ln V was 1 or more, another meta-GGA found no magnetic order in half, and typically differed by a factor of two in the rest."}, "notes": ["The remaining notes are on the crystal's structure and ground state.", "r²SCAN puts the magnetic metals Cr, Fe and Co too low in energy beside many of their compounds, so one that has been made can seem unstable, most of all where that element is among its competing phases.", "A non-collinear magnetic order, of which none was calculated, may be lower.", "r²SCAN can give a metal moments that are too large, or that the real one lacks, and can choose the wrong order."], "caution": "The crystal's structure or ground state is in some doubt; see the notes after the results.", "structure": {"cell": {"a": 7.01, "c": 3.765}, "sites": [["Ca", "1a", 0, 0, 0], ["Co", "3k", 0.2057, 0.7943, 0.5], ["Rh", "3j", 0.5322, 0.4678, 0], ["As", "1c", "1/3", "2/3", 0], ["As", "3k", 0.8178, 0.1822, 0.5]], "relaxed_in": "r²SCAN", "starting_structure": "a calculated one from the Open Quantum Materials Database"}, "values": {"log_moment_slope_with_log_volume": 1.85, "hydrostatic_bulk_modulus_GPa": 159}, "ground_state": {"method": "r²SCAN", "program": "dft", "energy_above_hull_meV_per_atom": 41, "magnetic_order": "antiferromagnetic"}, "notes_on_the_results": {"notes": ["With 2% less and more volume (steps of 0.02 in ln V), and the shape and atoms relaxed, in the same magnetic order, the pressure changes by +3.33 and −3.01 GPa, which is a bulk modulus of 159 GPa. Each 1% of volume changes a by 0.33% and c by 0.34%.", "The integral of the spin density's size, which is 0.44 μB per atom, changes by −3.77% when squeezed and by +3.65% when stretched, so d ln m/d ln V is 1.85.", "The remaining notes are on the crystal's structure and ground state.", "In its magnetic order, a distortion shifts atoms by up to 0.01 Å, which is averaged out in the structure that is given."]}, "run_times": {"this_property": ["r²SCAN relaxation in a fixed cell, 6 runs (22 atoms, 300 k-points, spin-polarised): from 97 s (2 steps) to 3.3 min (4 steps) on 16 vCPUs (Intel Xeon), summing to 15 min."]}}